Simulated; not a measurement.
{"formula": "BaLa2CoO5", "space_group": "Immm", "property": "relaxed structure and formation energy", "method": {"name": "r²SCAN+U (U = 2.3 eV on Co)", "program": "dft", "known_error": "On oxides and halides with a U in our tests, it missed measured formation enthalpies by 0.03 eV per atom and volumes by 1% on average. Its competing phases and elements may have used any of our builds. Put on one zero, their energies agreed within 0.13 meV per atom in nine of ten, but about one magnetic run in fifty ended in another state."}, "notes": ["A learned potential took the relaxation's first steps, and DFT finished it. No distortion of lower symmetry was looked for, except any that an order of spins or orbitals brings, so the crystal may be unstable against one.", "The hull is built from a list of measured and predicted phases of these elements, in the same method. Most of those were relaxed by a learned potential and then loosely by DFT, which in a few left the potential's cell as it was.", "The energies of the metals with a U, and of O₂, F₂ and Cl₂, each have a shift that is fitted to measured formation enthalpies.", "A label such as O1 counts that element's sites, in the structure's order.", "The formation energy is relative to bcc Ba, double hcp La, Co's fitted energy and O₂'s fitted energy.", "Its gap is called direct or indirect in the zone of the magnetic cell, which is twice as large as the crystal's primitive cell and folds its bands.", "In our tests on oxides, the gap in r²SCAN with a U missed measured ones by 0.5 eV on average, and was about as often too wide as too narrow.", "r²SCAN+U can choose the wrong magnetic order, or give one to a crystal that really has none."], "caution": "Some of these results are doubtful; see the notes after them.", "structure": {"cell": {"a": 3.866, "b": 6.063, "c": 11.983}, "sites": [["Ba", "2a", 0, 0, 0], ["La", "4j", 0.5, 0, 0.2974], ["Co", "2c", 0.5, 0.5, 0], ["O", "2d", 0.5, 0, 0.5], ["O", "8l", 0, 0.2436, 0.3568]], "relaxed_in": "r²SCAN+U (U = 2.3 eV on Co)", "before_relaxation": {"source": "a calculated one from the Open Quantum Materials Database", "space_group": "Immm", "cell": {"a": 3.85, "b": 6.019, "c": 11.889}, "sites": [["Ba", "2a", 0, 0, 0], ["La", "4j", 0.5, 0, 0.2974], ["Co", "2c", 0.5, 0.5, 0], ["O", "2d", 0.5, 0, 0.5], ["O", "8l", 0, 0.2445, 0.3567]]}}, "values": {"formation_energy_eV_per_atom": -3.029, "energy_above_hull_meV_per_atom": 18, "band_gap_eV": 2.23, "gap_is_direct": false, "least_direct_gap_eV": 2.26, "density_g_per_cm3": 6.55, "volume_Å3_per_atom": 15.6, "magnetic_order": "antiferromagnetic", "kind_of_order_is_decided_in_this_method": true, "net_moment_μB_per_formula_unit": 0.0, "dimensions_of_bonding": 3, "is_polar": false, "nearest_neighbours_Å": {"Co–O": 1.93, "La–O": 2.41, "Ba–O": 3.02}, "neighbours": {"Ba": "10 O (8 at 3.02 and 2 at 3.03 Å)", "La": "7 O (2 at 2.41, 1 at 2.43 and 4 at 2.53 Å)", "Co": "6 O (2 at 1.93 and 4 at 2.26 Å, the nearest two 180° apart) [CoO₆ octahedron, uneven bonds, angles 81 to 99°]", "O1": "2 Co at 1.93 Å (180° apart), 2 La at 2.43 Å and 2 Ba at 3.03 Å", "O2": "1 Co at 2.26 Å, 3 La (1 at 2.41 and 2 at 2.53 Å) and 2 Ba at 3.02 Å"}, "shortest_distances_of_other_pairs_Å": {"La–Co": 3.1, "Ba–Co": 3.6, "La–La": 3.77, "Ba–Ba": 3.87, "Co–Co": 3.87, "Ba–La": 3.88}, "lowest_mixture_of_other_formulas": [{"formula": "La2O3", "space_group": "P-3m1", "share_of_atoms": 0.556, "formation_energy_eV_per_atom": -3.771, "structure_is_from": "the Materials Project"}, {"formula": "BaCoO2", "space_group": "P3_121", "share_of_atoms": 0.444, "formation_energy_eV_per_atom": -2.089, "structure_is_from": "the Materials Project"}], "energy_above_that_mixture_meV_per_atom": -6}, "notes_on_the_results": {"notes": ["Through its 10 O, Ba shares faces with 2 Ba, 4 La and 4 Co, edges with 4 La, and corners with 2 Ba and 8 La. Through its 7 O, La shares faces with 2 Ba and 2 Co, edges with 2 Ba and 6 La, and corners with 4 Ba, 1 La and 2 Co. Through its 6 O, Co shares faces with 4 Ba and 4 La, and corners with 4 La and 2 Co (Co–O–Co 180°).", "The crystal lies 18 meV per atom above another structure of this formula, one from our own calculations in space group I4/mcm. That structure has a formation energy of −3.047 eV per atom and 15.4 Å³ per atom, and is listed with 18 atoms in its primitive cell. On its own mesh of k-points, that structure's gap is 2.9 eV in r²SCAN+U (a full calculation may find another magnetic order, and a gap that differs by about 1 eV).", "The relaxed crystal is itself among the listed phases, one built by analogy with a form of BaNd₂CoO₅.", "Occupations of the d shells' natural orbitals, out of 1 for each spin, with U = 2.3 eV on Co: Co, majority 1.00 × 2, 0.99 × 2, 0.98 and minority 0.98, 0.97, 0.18, 0.10, 0.07.", "The electrons with a U may settle in several states, and this is the lowest that a search found in this cell."]}, "run_times": {"relaxation_and_ground_state": ["The learned potential PET-OMat, first guess at the structure, which DFT may not use (9 atoms): 9 s on 4 vCPUs (Intel Xeon).", "r²SCAN+U single point, 15 runs: from 9 s (9 atoms, 64 k-points, spin-polarised) to 31 s (9 atoms, 288 k-points, spin-polarised) on 4 vCPUs (AMD EPYC), summing to 3.8 min.", "r²SCAN+U single point (18 atoms, 160 k-points, spin-polarised): 18 s on 16 vCPUs (AMD EPYC).", "r²SCAN+U search for the lowest filling of the orbitals, 2 runs (spin-polarised, light settings): 9 s (18 atoms, 8 k-points) and 21 s (9 atoms, 16 k-points) on 4 vCPUs (AMD EPYC).", "r²SCAN+U relaxation (9 atoms, 64 k-points, spin-polarised, 6 steps): 18 s on 4 vCPUs (AMD EPYC).", "r²SCAN+U relaxation (18 atoms, 160 k-points, spin-polarised, 4 steps): 27 s on 16 vCPUs (AMD EPYC).", "r²SCAN+U single point with band energies, 2 runs (18 atoms, 160 k-points, spin-polarised): 23 s (bands at 38 k-points) and 33 s (bands at 83 k-points) on 16 vCPUs (AMD EPYC).", "Together these used 46 vCPU-minutes."]}}